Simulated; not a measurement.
{"series": "A free film of HfO2 with faces that come from the fluorite cube's {100}, 6 layers of cations thick, at its crystal's own lattice, with 2 × (O replaced by 2 F) on each face of the cell", "what_changes": "the phase and its face", "about": "These values are gathered from the members' own records, and the series may have further members that aren't given here. A pair of members is compared in the methods that have both. The methods disagree on it if two put it in opposite orders, each by more than any stated margin, and it's otherwise too close to tell if one is within that margin. Signs are counted likewise. A percentage is null where the mean size is within the margin. Agreement between methods doesn't show that they're right.", "quantities": [{"quantity": "the mean surface energy of its two faces, against free HF and H2O at 0 K, in J/m²", "methods_and_checks": ["Single points, in VASP unless another code is named, on r²SCAN+rVV10 structures that the learned potential PET-MAD searched, at 0 K with static nuclei. One-shot HSE06 is HSE06's energy and levels on r²SCAN+rVV10's orbitals, without self-consistency. It hasn't been checked against measurements. A search with twice the effort, from another seed, found a lower form, by over 0.02 J/m², in 3 of 34 films with an ending or moved ions that keep their phase. The largest gain was 0.09 J/m², or 8% of their mean surface energy. The records give the forms so found, but a film with no such start may have missed as much."], "members": [{"member": "antipolar orthorhombic (Pbca), (100)", "note": "It lies on another cut of the crystal than the one that breaks the fewest bonds, on which it ended higher or left its phase. Like films may lie on either cut, and a difference between them can be mainly due to that. The bare film that its change counts from lies on another cut of the crystal, so that change includes rearranging the film from one cut to the other. The bare film that its change counts from is only metastable, 0.37 J/m² over one that has left the phase, in r²SCAN+rVV10.", "r²SCAN+rVV10": -1.284, "r²SCAN": -1.443, "PBEsol": -1.188, "LDA": -1.347, "one-shot HSE06": -1.289, "HSE06": -1.292}, {"member": "monoclinic (P2₁/c), (001)", "r²SCAN+rVV10": -0.94, "r²SCAN": -1.092, "PBEsol": -0.896, "LDA": -1.016, "one-shot HSE06": -0.96, "HSE06": -0.963}, {"member": "monoclinic (P2₁/c), (010)", "r²SCAN+rVV10": -1.054, "r²SCAN": -1.2, "PBEsol": -1.001, "LDA": -1.124, "one-shot HSE06": -1.058, "HSE06": -1.062}, {"member": "monoclinic (P2₁/c), (100)", "note": "It lies on another cut of the crystal than the one that breaks the fewest bonds, on which it ended higher or left its phase. Like films may lie on either cut, and a difference between them can be mainly due to that. The bare film that its change counts from lies on another cut of the crystal, so that change includes rearranging the film from one cut to the other.", "r²SCAN+rVV10": -1.324, "r²SCAN": -1.476, "PBEsol": -1.233, "LDA": -1.373, "one-shot HSE06": -1.343, "HSE06": -1.346}, {"member": "polar orthorhombic (Pca2₁), (001)", "note": "It has left its phase, as it was cut, and its middle fits the monoclinic (P2₁/c) crystal."}, {"member": "polar orthorhombic (Pca2₁), (010)", "note": "It lies on another cut of the crystal than the one that breaks the fewest bonds, on which it ended higher or left its phase. Like films may lie on either cut, and a difference between them can be mainly due to that. The bare film that its change counts from lies on another cut of the crystal, so that change includes rearranging the film from one cut to the other. The bare film that its change counts from is only metastable, 0.44 J/m² over one that has left the phase, in r²SCAN+rVV10.", "r²SCAN+rVV10": -1.321, "r²SCAN": -1.474, "PBEsol": -1.219, "LDA": -1.381, "one-shot HSE06": -1.316, "HSE06": -1.318}, {"member": "polar orthorhombic (Pca2₁), (100)", "note": "The bare film that its change counts from is only metastable, 0.06 J/m² over one that has left the phase, in r²SCAN+rVV10.", "r²SCAN+rVV10": -1.079, "r²SCAN": -1.235, "PBEsol": -1.015, "LDA": -1.144, "one-shot HSE06": -1.075, "HSE06": -1.079}, {"member": "tetragonal (P4₂/nmc), (001)", "note": "A film that we count as having left this phase is 0.46 J/m² lower in r²SCAN+rVV10. Any faces with which it leaves its phase are passed over, so its faces needn't be those that it has at other thicknesses. The bare film that its change counts from is only metastable, 0.19 J/m² over one that has left the phase, in r²SCAN+rVV10.", "r²SCAN+rVV10": -0.85, "r²SCAN": -0.99, "PBEsol": -0.752, "LDA": -0.996, "one-shot HSE06": -0.786, "HSE06": -0.787}, {"member": "tetragonal (P4₂/nmc), (110)", "note": "A film that we count as having left this phase is 0.28 J/m² lower in r²SCAN+rVV10. Any faces with which it leaves its phase are passed over, so its faces needn't be those that it has at other thicknesses.", "r²SCAN+rVV10": -1.418, "r²SCAN": -1.575, "PBEsol": -1.301, "LDA": -1.458, "one-shot HSE06": -1.408, "HSE06": -1.409}], "agreement": {"margin": 0.02, "all methods": {"on_each_member's_sign": {"agree": 8, "disagree": 0}, "on_each_pair's_order": {"agree": 25, "disagree": 0, "too_close_to_tell": 3}}, "r²SCAN against r²SCAN+rVV10": {"on_each_member's_sign": {"agree": 8, "disagree": 0}, "on_each_pair's_order": {"agree": 27, "disagree": 0, "too_close_to_tell": 1}, "mean_difference": -0.152, "mean_absolute_difference_as_percent_of_the_mean_size": 13.1, "mean_absolute_difference_in_changes_between_members_as_percent_of_their_mean_size": 2.9}, "PBEsol against r²SCAN+rVV10": {"on_each_member's_sign": {"agree": 8, "disagree": 0}, "on_each_pair's_order": {"agree": 26, "disagree": 0, "too_close_to_tell": 2}, "mean_difference": 0.0831, "mean_absolute_difference_as_percent_of_the_mean_size": 7.2, "mean_absolute_difference_in_changes_between_members_as_percent_of_their_mean_size": 12.5}, "LDA against r²SCAN+rVV10": {"on_each_member's_sign": {"agree": 8, "disagree": 0}, "on_each_pair's_order": {"agree": 25, "disagree": 0, "too_close_to_tell": 3}, "mean_difference": -0.0711, "mean_absolute_difference_as_percent_of_the_mean_size": 6.1, "mean_absolute_difference_in_changes_between_members_as_percent_of_their_mean_size": 13.2}, "one-shot HSE06 against r²SCAN+rVV10": {"on_each_member's_sign": {"agree": 8, "disagree": 0}, "on_each_pair's_order": {"agree": 26, "disagree": 0, "too_close_to_tell": 2}, "mean_difference": 0.00438, "mean_absolute_difference_as_percent_of_the_mean_size": 1.4, "mean_absolute_difference_in_changes_between_members_as_percent_of_their_mean_size": 11.2}, "HSE06 against r²SCAN+rVV10": {"on_each_member's_sign": {"agree": 8, "disagree": 0}, "on_each_pair's_order": {"agree": 26, "disagree": 0, "too_close_to_tell": 2}, "mean_difference": 0.00175, "mean_absolute_difference_as_percent_of_the_mean_size": 1.5, "mean_absolute_difference_in_changes_between_members_as_percent_of_their_mean_size": 11.6}}}, {"quantity": "the film's energy over the compound's usual crystal, against free HF and H2O at 0 K, in meV per cation", "methods_and_checks": ["Single points, in VASP unless another code is named, on r²SCAN+rVV10 structures that the learned potential PET-MAD searched, at 0 K with static nuclei. One-shot HSE06 is HSE06's energy and levels on r²SCAN+rVV10's orbitals, without self-consistency. It hasn't been checked against measurements. A search with twice the effort, from another seed, found a lower form, by over 0.02 J/m², in 3 of 34 films with an ending or moved ions that keep their phase. The largest gain was 0.09 J/m², or 8% of their mean surface energy. The records give the forms so found, but a film with no such start may have missed as much."], "members": [{"member": "antipolar orthorhombic (Pbca), (100)", "note": "It lies on another cut of the crystal than the one that breaks the fewest bonds, on which it ended higher or left its phase. Like films may lie on either cut, and a difference between them can be mainly due to that. The bare film that its change counts from lies on another cut of the crystal, so that change includes rearranging the film from one cut to the other. The bare film that its change counts from is only metastable, 0.37 J/m² over one that has left the phase, in r²SCAN+rVV10.", "r²SCAN+rVV10": -327.3, "r²SCAN": -350.6, "PBEsol": -282.7, "LDA": -339.6, "one-shot HSE06": -295.5, "HSE06": -295.4}, {"member": "monoclinic (P2₁/c), (001)", "r²SCAN+rVV10": -257.8, "r²SCAN": -299.6, "PBEsol": -245.6, "LDA": -278.6, "one-shot HSE06": -263.1, "HSE06": -264.2}, {"member": "monoclinic (P2₁/c), (010)", "r²SCAN+rVV10": -288.9, "r²SCAN": -328.8, "PBEsol": -274.3, "LDA": -308.1, "one-shot HSE06": -289.9, "HSE06": -291.1}, {"member": "monoclinic (P2₁/c), (100)", "note": "It lies on another cut of the crystal than the one that breaks the fewest bonds, on which it ended higher or left its phase. Like films may lie on either cut, and a difference between them can be mainly due to that. The bare film that its change counts from lies on another cut of the crystal, so that change includes rearranging the film from one cut to the other.", "r²SCAN+rVV10": -374.8, "r²SCAN": -417.6, "PBEsol": -349.0, "LDA": -388.5, "one-shot HSE06": -380.1, "HSE06": -380.9}, {"member": "polar orthorhombic (Pca2₁), (001)", "note": "It has left its phase, as it was cut, and its middle fits the monoclinic (P2₁/c) crystal.", "r²SCAN+rVV10": -345.5, "r²SCAN": -380.4, "PBEsol": -317.0, "LDA": -385.4, "one-shot HSE06": -345.6, "HSE06": -346.9}, {"member": "polar orthorhombic (Pca2₁), (010)", "note": "It lies on another cut of the crystal than the one that breaks the fewest bonds, on which it ended higher or left its phase. Like films may lie on either cut, and a difference between them can be mainly due to that. The bare film that its change counts from lies on another cut of the crystal, so that change includes rearranging the film from one cut to the other. The bare film that its change counts from is only metastable, 0.44 J/m² over one that has left the phase, in r²SCAN+rVV10.", "r²SCAN+rVV10": -317.0, "r²SCAN": -342.0, "PBEsol": -273.9, "LDA": -329.6, "one-shot HSE06": -288.4, "HSE06": -288.5}, {"member": "polar orthorhombic (Pca2₁), (100)", "note": "The bare film that its change counts from is only metastable, 0.06 J/m² over one that has left the phase, in r²SCAN+rVV10.", "r²SCAN+rVV10": -238.9, "r²SCAN": -262.8, "PBEsol": -206.7, "LDA": -252.2, "one-shot HSE06": -210.7, "HSE06": -211.0}, {"member": "tetragonal (P4₂/nmc), (001)", "note": "A film that we count as having left this phase is 0.46 J/m² lower in r²SCAN+rVV10. Any faces with which it leaves its phase are passed over, so its faces needn't be those that it has at other thicknesses. The bare film that its change counts from is only metastable, 0.19 J/m² over one that has left the phase, in r²SCAN+rVV10.", "r²SCAN+rVV10": -97.0, "r²SCAN": -114.4, "PBEsol": -64.0, "LDA": -148.9, "one-shot HSE06": -52.4, "HSE06": -53.4}, {"member": "tetragonal (P4₂/nmc), (110)", "note": "A film that we count as having left this phase is 0.28 J/m² lower in r²SCAN+rVV10. Any faces with which it leaves its phase are passed over, so its faces needn't be those that it has at other thicknesses.", "r²SCAN+rVV10": -255.8, "r²SCAN": -278.5, "PBEsol": -217.1, "LDA": -279.8, "one-shot HSE06": -225.4, "HSE06": -226.4}], "agreement": {"margin": 3.0, "all methods": {"on_each_member's_sign": {"agree": 9, "disagree": 0}, "on_each_pair's_order": {"agree": 34, "disagree": 0, "too_close_to_tell": 2}}, "r²SCAN against r²SCAN+rVV10": {"on_each_member's_sign": {"agree": 9, "disagree": 0}, "on_each_pair's_order": {"agree": 35, "disagree": 0, "too_close_to_tell": 1}, "mean_difference": -30.2, "mean_absolute_difference_as_percent_of_the_mean_size": 10.9, "mean_absolute_difference_in_changes_between_members_as_percent_of_their_mean_size": 12.4}, "PBEsol against r²SCAN+rVV10": {"on_each_member's_sign": {"agree": 9, "disagree": 0}, "on_each_pair's_order": {"agree": 34, "disagree": 0, "too_close_to_tell": 2}, "mean_difference": 30.3, "mean_absolute_difference_as_percent_of_the_mean_size": 10.9, "mean_absolute_difference_in_changes_between_members_as_percent_of_their_mean_size": 15.0}, "LDA against r²SCAN+rVV10": {"on_each_member's_sign": {"agree": 9, "disagree": 0}, "on_each_pair's_order": {"agree": 35, "disagree": 0, "too_close_to_tell": 1}, "mean_difference": -23.1, "mean_absolute_difference_as_percent_of_the_mean_size": 8.3, "mean_absolute_difference_in_changes_between_members_as_percent_of_their_mean_size": 16.5}, "one-shot HSE06 against r²SCAN+rVV10": {"on_each_member's_sign": {"agree": 9, "disagree": 0}, "on_each_pair's_order": {"agree": 34, "disagree": 0, "too_close_to_tell": 2}, "mean_difference": 16.9, "mean_absolute_difference_as_percent_of_the_mean_size": 7.0, "mean_absolute_difference_in_changes_between_members_as_percent_of_their_mean_size": 24.6}, "HSE06 against r²SCAN+rVV10": {"on_each_member's_sign": {"agree": 9, "disagree": 0}, "on_each_pair's_order": {"agree": 34, "disagree": 0, "too_close_to_tell": 2}, "mean_difference": 16.1, "mean_absolute_difference_as_percent_of_the_mean_size": 7.1, "mean_absolute_difference_in_changes_between_members_as_percent_of_their_mean_size": 24.9}}}, {"quantity": "the film's gap, in eV", "methods_and_checks": ["Single points, in VASP unless another code is named, on r²SCAN+rVV10 structures that the learned potential PET-MAD searched, at 0 K with static nuclei. One-shot HSE06 is HSE06's energy and levels on r²SCAN+rVV10's orbitals, without self-consistency. The crystals' ionisation energies in HSE06, one-shot or self-consistent, against 9 from photoemission on oxides and GaN: 7% off on average (our mark is 10%), and 3 are too large in size; the changes between them are 71% off (mark 50%), and 24 of 27 go the right way. This missed our marks. A search with twice the effort, from another seed, found a lower form, by over 0.02 J/m², in 3 of 34 films with an ending or moved ions that keep their phase. The largest gain was 0.09 J/m², or 8% of their mean surface energy. The records give the forms so found, but a film with no such start may have missed as much. One-shot gaps are wider than self-consistent ones by 10% in TiO2, 32% in CeO2, and within 5% of them in our other compounds that had both."], "members": [{"member": "antipolar orthorhombic (Pbca), (100)", "note": "It lies on another cut of the crystal than the one that breaks the fewest bonds, on which it ended higher or left its phase. Like films may lie on either cut, and a difference between them can be mainly due to that. The bare film that its change counts from lies on another cut of the crystal, so that change includes rearranging the film from one cut to the other. The bare film that its change counts from is only metastable, 0.37 J/m² over one that has left the phase, in r²SCAN+rVV10.", "r²SCAN+rVV10": 4.99, "one-shot HSE06": 6.27, "HSE06": 6.17}, {"member": "monoclinic (P2₁/c), (001)", "r²SCAN+rVV10": 4.69, "one-shot HSE06": 5.9, "HSE06": 5.81}, {"member": "monoclinic (P2₁/c), (010)", "r²SCAN+rVV10": 4.74, "one-shot HSE06": 5.95, "HSE06": 5.85}, {"member": "monoclinic (P2₁/c), (100)", "note": "It lies on another cut of the crystal than the one that breaks the fewest bonds, on which it ended higher or left its phase. Like films may lie on either cut, and a difference between them can be mainly due to that. The bare film that its change counts from lies on another cut of the crystal, so that change includes rearranging the film from one cut to the other.", "r²SCAN+rVV10": 4.67, "one-shot HSE06": 5.9, "HSE06": 5.8}, {"member": "polar orthorhombic (Pca2₁), (001)", "note": "It has left its phase, as it was cut, and its middle fits the monoclinic (P2₁/c) crystal.", "r²SCAN+rVV10": 4.7, "one-shot HSE06": 5.91, "HSE06": 5.82}, {"member": "polar orthorhombic (Pca2₁), (010)", "note": "It lies on another cut of the crystal than the one that breaks the fewest bonds, on which it ended higher or left its phase. Like films may lie on either cut, and a difference between them can be mainly due to that. The bare film that its change counts from lies on another cut of the crystal, so that change includes rearranging the film from one cut to the other. The bare film that its change counts from is only metastable, 0.44 J/m² over one that has left the phase, in r²SCAN+rVV10.", "r²SCAN+rVV10": 5.07, "one-shot HSE06": 6.35, "HSE06": 6.25}, {"member": "polar orthorhombic (Pca2₁), (100)", "note": "The bare film that its change counts from is only metastable, 0.06 J/m² over one that has left the phase, in r²SCAN+rVV10.", "r²SCAN+rVV10": 5.09, "one-shot HSE06": 6.35, "HSE06": 6.26}, {"member": "tetragonal (P4₂/nmc), (001)", "note": "A film that we count as having left this phase is 0.46 J/m² lower in r²SCAN+rVV10. Any faces with which it leaves its phase are passed over, so its faces needn't be those that it has at other thicknesses. The bare film that its change counts from is only metastable, 0.19 J/m² over one that has left the phase, in r²SCAN+rVV10.", "r²SCAN+rVV10": 4.59, "one-shot HSE06": 5.88, "HSE06": 5.7}, {"member": "tetragonal (P4₂/nmc), (110)", "note": "A film that we count as having left this phase is 0.28 J/m² lower in r²SCAN+rVV10. Any faces with which it leaves its phase are passed over, so its faces needn't be those that it has at other thicknesses.", "r²SCAN+rVV10": 5.08, "one-shot HSE06": 6.33, "HSE06": 6.22}], "agreement": {"margin": 0.05, "all methods": {"on_each_member's_sign": {"agree": 9, "disagree": 0}, "on_each_pair's_order": {"agree": 23, "disagree": 0, "too_close_to_tell": 13}}, "one-shot HSE06 against r²SCAN+rVV10": {"on_each_member's_sign": {"agree": 9, "disagree": 0}, "on_each_pair's_order": {"agree": 24, "disagree": 0, "too_close_to_tell": 12}, "mean_difference": 1.25, "mean_absolute_difference_as_percent_of_the_mean_size": 25.7, "mean_absolute_difference_in_changes_between_members_as_percent_of_their_mean_size": 16.4}, "HSE06 against r²SCAN+rVV10": {"on_each_member's_sign": {"agree": 9, "disagree": 0}, "on_each_pair's_order": {"agree": 26, "disagree": 0, "too_close_to_tell": 10}, "mean_difference": 1.14, "mean_absolute_difference_as_percent_of_the_mean_size": 23.5, "mean_absolute_difference_in_changes_between_members_as_percent_of_their_mean_size": 14.3}}}, {"quantity": "the crystal's ionisation energy through the film's faces, as their mean, in eV", "methods_and_checks": ["Single points, in VASP unless another code is named, on r²SCAN+rVV10 structures that the learned potential PET-MAD searched, at 0 K with static nuclei. One-shot HSE06 is HSE06's energy and levels on r²SCAN+rVV10's orbitals, without self-consistency. The crystals' ionisation energies in HSE06, one-shot or self-consistent, against 9 from photoemission on oxides and GaN: 7% off on average (our mark is 10%), and 3 are too large in size; the changes between them are 71% off (mark 50%), and 24 of 27 go the right way. This missed our marks. A search with twice the effort, from another seed, found a lower form, by over 0.02 J/m², in 3 of 34 films with an ending or moved ions that keep their phase. The largest gain was 0.09 J/m², or 8% of their mean surface energy. The records give the forms so found, but a film with no such start may have missed as much. One-shot gaps are wider than self-consistent ones by 10% in TiO2, 32% in CeO2, and within 5% of them in our other compounds that had both."], "members": [{"member": "antipolar orthorhombic (Pbca), (100)", "note": "It lies on another cut of the crystal than the one that breaks the fewest bonds, on which it ended higher or left its phase. Like films may lie on either cut, and a difference between them can be mainly due to that. The bare film that its change counts from lies on another cut of the crystal, so that change includes rearranging the film from one cut to the other. The bare film that its change counts from is only metastable, 0.37 J/m² over one that has left the phase, in r²SCAN+rVV10.", "r²SCAN+rVV10": 8.21, "one-shot HSE06": 8.97, "HSE06": 9.03}, {"member": "monoclinic (P2₁/c), (001)", "r²SCAN+rVV10": 9.49, "one-shot HSE06": 10.23, "HSE06": 10.34}, {"member": "monoclinic (P2₁/c), (010)", "r²SCAN+rVV10": 9.09, "one-shot HSE06": 9.83, "HSE06": 9.93}, {"member": "monoclinic (P2₁/c), (100)", "note": "It lies on another cut of the crystal than the one that breaks the fewest bonds, on which it ended higher or left its phase. Like films may lie on either cut, and a difference between them can be mainly due to that. The bare film that its change counts from lies on another cut of the crystal, so that change includes rearranging the film from one cut to the other.", "r²SCAN+rVV10": 7.87, "one-shot HSE06": 8.61, "HSE06": 8.65}, {"member": "polar orthorhombic (Pca2₁), (001)", "note": "It has left its phase, as it was cut, and its middle fits the monoclinic (P2₁/c) crystal."}, {"member": "polar orthorhombic (Pca2₁), (010)", "note": "It lies on another cut of the crystal than the one that breaks the fewest bonds, on which it ended higher or left its phase. Like films may lie on either cut, and a difference between them can be mainly due to that. The bare film that its change counts from lies on another cut of the crystal, so that change includes rearranging the film from one cut to the other. The bare film that its change counts from is only metastable, 0.44 J/m² over one that has left the phase, in r²SCAN+rVV10.", "r²SCAN+rVV10": 8.05, "one-shot HSE06": 8.8, "HSE06": 8.86}, {"member": "polar orthorhombic (Pca2₁), (100)", "note": "The bare film that its change counts from is only metastable, 0.06 J/m² over one that has left the phase, in r²SCAN+rVV10.", "r²SCAN+rVV10": 9.46, "one-shot HSE06": 10.22, "HSE06": 10.34}, {"member": "tetragonal (P4₂/nmc), (001)", "note": "A film that we count as having left this phase is 0.46 J/m² lower in r²SCAN+rVV10. Any faces with which it leaves its phase are passed over, so its faces needn't be those that it has at other thicknesses. The bare film that its change counts from is only metastable, 0.19 J/m² over one that has left the phase, in r²SCAN+rVV10.", "r²SCAN+rVV10": 8.71, "one-shot HSE06": 9.43, "HSE06": 9.53}, {"member": "tetragonal (P4₂/nmc), (110)", "note": "A film that we count as having left this phase is 0.28 J/m² lower in r²SCAN+rVV10. Any faces with which it leaves its phase are passed over, so its faces needn't be those that it has at other thicknesses.", "r²SCAN+rVV10": 8.3, "one-shot HSE06": 9.01, "HSE06": 9.09}], "agreement": {"margin": 0.05, "all methods": {"on_each_member's_sign": {"agree": 8, "disagree": 0}, "on_each_pair's_order": {"agree": 26, "disagree": 0, "too_close_to_tell": 2}}, "one-shot HSE06 against r²SCAN+rVV10": {"on_each_member's_sign": {"agree": 8, "disagree": 0}, "on_each_pair's_order": {"agree": 26, "disagree": 0, "too_close_to_tell": 2}, "mean_difference": 0.74, "mean_absolute_difference_as_percent_of_the_mean_size": 8.6, "mean_absolute_difference_in_changes_between_members_as_percent_of_their_mean_size": 2.7}, "HSE06 against r²SCAN+rVV10": {"on_each_member's_sign": {"agree": 8, "disagree": 0}, "on_each_pair's_order": {"agree": 27, "disagree": 0, "too_close_to_tell": 1}, "mean_difference": 0.824, "mean_absolute_difference_as_percent_of_the_mean_size": 9.5, "mean_absolute_difference_in_changes_between_members_as_percent_of_their_mean_size": 5.1}}}, {"quantity": "the energy of the change from the bare film, against free HF and H2O at 0 K, in eV for each (O replaced by 2 F)", "methods_and_checks": ["Single points, in VASP unless another code is named, on r²SCAN+rVV10 structures that the learned potential PET-MAD searched, at 0 K with static nuclei. One-shot HSE06 is HSE06's energy and levels on r²SCAN+rVV10's orbitals, without self-consistency. It hasn't been checked against measurements. A search with twice the effort, from another seed, found a lower form, by over 0.02 J/m², in 3 of 34 films with an ending or moved ions that keep their phase. The largest gain was 0.09 J/m², or 8% of their mean surface energy. The records give the forms so found, but a film with no such start may have missed as much."], "members": [{"member": "antipolar orthorhombic (Pbca), (100)", "note": "It lies on another cut of the crystal than the one that breaks the fewest bonds, on which it ended higher or left its phase. Like films may lie on either cut, and a difference between them can be mainly due to that. The bare film that its change counts from lies on another cut of the crystal, so that change includes rearranging the film from one cut to the other. The bare film that its change counts from is only metastable, 0.37 J/m² over one that has left the phase, in r²SCAN+rVV10.", "r²SCAN+rVV10": -2.999, "r²SCAN": -2.917, "PBEsol": -2.574, "LDA": -2.885, "one-shot HSE06": -2.664, "HSE06": -2.661}, {"member": "monoclinic (P2₁/c), (001)", "r²SCAN+rVV10": -2.446, "r²SCAN": -2.353, "PBEsol": -2.135, "LDA": -2.471, "one-shot HSE06": -2.119, "HSE06": -2.119}, {"member": "monoclinic (P2₁/c), (010)", "r²SCAN+rVV10": -2.343, "r²SCAN": -2.272, "PBEsol": -2.038, "LDA": -2.349, "one-shot HSE06": -2.048, "HSE06": -2.05}, {"member": "monoclinic (P2₁/c), (100)", "note": "It lies on another cut of the crystal than the one that breaks the fewest bonds, on which it ended higher or left its phase. Like films may lie on either cut, and a difference between them can be mainly due to that. The bare film that its change counts from lies on another cut of the crystal, so that change includes rearranging the film from one cut to the other.", "r²SCAN+rVV10": -2.994, "r²SCAN": -2.921, "PBEsol": -2.588, "LDA": -2.893, "one-shot HSE06": -2.69, "HSE06": -2.689}, {"member": "polar orthorhombic (Pca2₁), (010)", "note": "It lies on another cut of the crystal than the one that breaks the fewest bonds, on which it ended higher or left its phase. Like films may lie on either cut, and a difference between them can be mainly due to that. The bare film that its change counts from lies on another cut of the crystal, so that change includes rearranging the film from one cut to the other. The bare film that its change counts from is only metastable, 0.44 J/m² over one that has left the phase, in r²SCAN+rVV10.", "r²SCAN+rVV10": -2.999, "r²SCAN": -2.92, "PBEsol": -2.575, "LDA": -2.885, "one-shot HSE06": -2.669, "HSE06": -2.667}, {"member": "polar orthorhombic (Pca2₁), (100)", "note": "The bare film that its change counts from is only metastable, 0.06 J/m² over one that has left the phase, in r²SCAN+rVV10.", "r²SCAN+rVV10": -2.417, "r²SCAN": -2.315, "PBEsol": -2.088, "LDA": -2.41, "one-shot HSE06": -2.055, "HSE06": -2.052}, {"member": "tetragonal (P4₂/nmc), (001)", "note": "A film that we count as having left this phase is 0.46 J/m² lower in r²SCAN+rVV10. Any faces with which it leaves its phase are passed over, so its faces needn't be those that it has at other thicknesses. The bare film that its change counts from is only metastable, 0.19 J/m² over one that has left the phase, in r²SCAN+rVV10.", "r²SCAN+rVV10": -2.082, "r²SCAN": -1.964, "PBEsol": -1.742, "LDA": -2.177, "one-shot HSE06": -1.681, "HSE06": -1.679}, {"member": "tetragonal (P4₂/nmc), (110)", "note": "A film that we count as having left this phase is 0.28 J/m² lower in r²SCAN+rVV10. Any faces with which it leaves its phase are passed over, so its faces needn't be those that it has at other thicknesses.", "r²SCAN+rVV10": -3.006, "r²SCAN": -2.901, "PBEsol": -2.617, "LDA": -3.012, "one-shot HSE06": -2.657, "HSE06": -2.654}], "agreement": {"margin": 0.03, "all methods": {"on_each_member's_sign": {"agree": 8, "disagree": 0}, "on_each_pair's_order": {"agree": 20, "disagree": 1, "too_close_to_tell": 7}}, "r²SCAN against r²SCAN+rVV10": {"on_each_member's_sign": {"agree": 8, "disagree": 0}, "on_each_pair's_order": {"agree": 21, "disagree": 0, "too_close_to_tell": 7}, "mean_difference": 0.0904, "mean_absolute_difference_as_percent_of_the_mean_size": 3.4, "mean_absolute_difference_in_changes_between_members_as_percent_of_their_mean_size": 4.7}, "PBEsol against r²SCAN+rVV10": {"on_each_member's_sign": {"agree": 8, "disagree": 0}, "on_each_pair's_order": {"agree": 21, "disagree": 0, "too_close_to_tell": 7}, "mean_difference": 0.366, "mean_absolute_difference_as_percent_of_the_mean_size": 13.8, "mean_absolute_difference_in_changes_between_members_as_percent_of_their_mean_size": 14.0}, "LDA against r²SCAN+rVV10": {"on_each_member's_sign": {"agree": 8, "disagree": 0}, "on_each_pair's_order": {"agree": 21, "disagree": 0, "too_close_to_tell": 7}, "mean_difference": 0.0255, "mean_absolute_difference_as_percent_of_the_mean_size": 2.2, "mean_absolute_difference_in_changes_between_members_as_percent_of_their_mean_size": 20.7}, "one-shot HSE06 against r²SCAN+rVV10": {"on_each_member's_sign": {"agree": 8, "disagree": 0}, "on_each_pair's_order": {"agree": 20, "disagree": 0, "too_close_to_tell": 8}, "mean_difference": 0.338, "mean_absolute_difference_as_percent_of_the_mean_size": 12.7, "mean_absolute_difference_in_changes_between_members_as_percent_of_their_mean_size": 9.2}, "HSE06 against r²SCAN+rVV10": {"on_each_member's_sign": {"agree": 8, "disagree": 0}, "on_each_pair's_order": {"agree": 20, "disagree": 0, "too_close_to_tell": 8}, "mean_difference": 0.339, "mean_absolute_difference_as_percent_of_the_mean_size": 12.8, "mean_absolute_difference_in_changes_between_members_as_percent_of_their_mean_size": 9.6}}}, {"quantity": "the mean surface stress, in N/m", "methods_and_checks": ["Single points, in VASP unless another code is named, on r²SCAN+rVV10 structures that the learned potential PET-MAD searched, at 0 K with static nuclei. One-shot HSE06 is HSE06's energy and levels on r²SCAN+rVV10's orbitals, without self-consistency. It hasn't been checked against measurements. A search with twice the effort, from another seed, found a lower form, by over 0.02 J/m², in 3 of 34 films with an ending or moved ions that keep their phase. The largest gain was 0.09 J/m², or 8% of their mean surface energy. The records give the forms so found, but a film with no such start may have missed as much."], "members": [{"member": "antipolar orthorhombic (Pbca), (100)", "note": "It lies on another cut of the crystal than the one that breaks the fewest bonds, on which it ended higher or left its phase. Like films may lie on either cut, and a difference between them can be mainly due to that. The bare film that its change counts from lies on another cut of the crystal, so that change includes rearranging the film from one cut to the other. The bare film that its change counts from is only metastable, 0.37 J/m² over one that has left the phase, in r²SCAN+rVV10.", "r²SCAN+rVV10": 0.58}, {"member": "monoclinic (P2₁/c), (001)", "r²SCAN+rVV10": -0.49}, {"member": "monoclinic (P2₁/c), (010)", "r²SCAN+rVV10": -0.35}, {"member": "monoclinic (P2₁/c), (100)", "note": "It lies on another cut of the crystal than the one that breaks the fewest bonds, on which it ended higher or left its phase. Like films may lie on either cut, and a difference between them can be mainly due to that. The bare film that its change counts from lies on another cut of the crystal, so that change includes rearranging the film from one cut to the other.", "r²SCAN+rVV10": 0.76}, {"member": "polar orthorhombic (Pca2₁), (001)", "note": "It has left its phase, as it was cut, and its middle fits the monoclinic (P2₁/c) crystal."}, {"member": "polar orthorhombic (Pca2₁), (010)", "note": "It lies on another cut of the crystal than the one that breaks the fewest bonds, on which it ended higher or left its phase. Like films may lie on either cut, and a difference between them can be mainly due to that. The bare film that its change counts from lies on another cut of the crystal, so that change includes rearranging the film from one cut to the other. The bare film that its change counts from is only metastable, 0.44 J/m² over one that has left the phase, in r²SCAN+rVV10.", "r²SCAN+rVV10": 0.59}, {"member": "polar orthorhombic (Pca2₁), (100)", "note": "The bare film that its change counts from is only metastable, 0.06 J/m² over one that has left the phase, in r²SCAN+rVV10.", "r²SCAN+rVV10": -0.01}, {"member": "tetragonal (P4₂/nmc), (001)", "note": "A film that we count as having left this phase is 0.46 J/m² lower in r²SCAN+rVV10. Any faces with which it leaves its phase are passed over, so its faces needn't be those that it has at other thicknesses. The bare film that its change counts from is only metastable, 0.19 J/m² over one that has left the phase, in r²SCAN+rVV10.", "r²SCAN+rVV10": -3.35}, {"member": "tetragonal (P4₂/nmc), (110)", "note": "A film that we count as having left this phase is 0.28 J/m² lower in r²SCAN+rVV10. Any faces with which it leaves its phase are passed over, so its faces needn't be those that it has at other thicknesses.", "r²SCAN+rVV10": -0.45}]}, {"quantity": "the polar shift in the film's middle, as a percentage of the crystal's", "methods_and_checks": ["Single points, in VASP unless another code is named, on r²SCAN+rVV10 structures that the learned potential PET-MAD searched, at 0 K with static nuclei. One-shot HSE06 is HSE06's energy and levels on r²SCAN+rVV10's orbitals, without self-consistency. It hasn't been checked against measurements. A search with twice the effort, from another seed, found a lower form, by over 0.02 J/m², in 3 of 34 films with an ending or moved ions that keep their phase. The largest gain was 0.09 J/m², or 8% of their mean surface energy. The records give the forms so found, but a film with no such start may have missed as much."], "members": [{"member": "polar orthorhombic (Pca2₁), (001)", "note": "It has left its phase, as it was cut, and its middle fits the monoclinic (P2₁/c) crystal."}, {"member": "polar orthorhombic (Pca2₁), (010)", "note": "It lies on another cut of the crystal than the one that breaks the fewest bonds, on which it ended higher or left its phase. Like films may lie on either cut, and a difference between them can be mainly due to that. The bare film that its change counts from lies on another cut of the crystal, so that change includes rearranging the film from one cut to the other. The bare film that its change counts from is only metastable, 0.44 J/m² over one that has left the phase, in r²SCAN+rVV10.", "r²SCAN+rVV10": 99.0}, {"member": "polar orthorhombic (Pca2₁), (100)", "note": "The bare film that its change counts from is only metastable, 0.06 J/m² over one that has left the phase, in r²SCAN+rVV10.", "r²SCAN+rVV10": 101.0}]}]}